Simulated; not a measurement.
{"formula": "HgTe", "space_group": "Pnma", "property": "spin–orbit splittings at the band edges", "method": {"name": "r²SCAN with spin–orbit coupling", "program": "dft", "known_error": "In our tests on 11 semiconductors with no atom heavier than tellurium, r²SCAN's split-off energies were typically 5% under the measured ones (in Carrier and Wei, arXiv:cond-mat/0403409), while its gaps are usually too narrow, and its spin splittings have had only one test against measurement (Sakano et al., arXiv:1205.3005)."}, "notes": ["The bands, and so the gap, were made self-consistent with spin–orbit coupling, with no atom moved.", "The crystal has an inversion, which with time reversal keeps every level twofold, so no band's spins are split.", "Coordinates of k are in the reciprocal axes of the conventional cell.", "The remaining notes are on the crystal's structure and ground state.", "With spin–orbit coupling a gap in r²SCAN+rVV10 is usually too narrow, so it needn't be nearer the real one than the gap without."], "caution": "Some of these results are doubtful; see the notes after them.", "values": {"r²SCAN_gap_without_the_coupling_eV": 0.43, "r²SCAN_gap_with_the_coupling_eV": 0.32, "valence_top_at": "Γ", "conduction_bottom_at": "near k = (0, 0, 0.43)", "valence_spin_splitting_meV": 0, "valence_spin_splitting_coefficient_α_eV_Å": 0, "conduction_spin_splitting_meV": 0, "conduction_spin_splitting_coefficient_α_eV_Å": 0}, "measured": ["Measured on HgTe (zincblende, F-43m): band gap 0.0 eV (298 K, zero-gap, direct).", "Measured on HgTe (F-43m): band gap 0 eV (a semimetal, at an unstated temperature).", "Measured on HgTe (F-43m): band gap 0.0 eV (300 K)."], "structure": {"cell": {"a": 9.196, "b": 4.506, "c": 6.363}, "sites": [["Hg", "4c", 0.2028, 0.25, 0.0775], ["Te", "4c", 0.4152, 0.25, 0.7721]], "relaxed_in": "r²SCAN+rVV10", "starting_structure": "a calculated one from the Alexandria database"}, "ground_state": {"method": "r²SCAN+rVV10", "program": "dft", "energy_above_hull_meV_per_atom": 20, "magnetic_order": "none"}, "notes_on_the_results": {"notes": ["In so narrow a gap the coupling may have inverted the bands, which this calculation doesn't check.", "Without the coupling, neither edge is a threefold level that lies clear of the other bands, so no split-off energy is given.", "The remaining notes are on the crystal's structure and ground state.", "The crystal lies 20 meV per atom above another structure of this formula, a measured one (COD 1537778) in space group F-43m.", "In r²SCAN+rVV10, a gap as narrow as this crystal's is often half the real one, or less."]}, "run_times": {"this_property": ["r²SCAN single point, 2 runs (8 atoms): 7 s (36 k-points) and 14 s (140 k-points) on 4 vCPUs (Intel Xeon).", "r²SCAN single point with band energies (8 atoms, 96 k-points, bands at 115 k-points): 10 s on 16 vCPUs (AMD EPYC).", "r²SCAN single point with band energies (8 atoms, 96 k-points, bands at 13 k-points): 14 s on 4 vCPUs (Intel Xeon).", "r²SCAN+SOC single point with band energies (8 atoms, 60 k-points, with a search for the band edges over many further k-points): 13 s on 16 vCPUs (AMD EPYC).", "Together these used 8.5 vCPU-minutes."]}}